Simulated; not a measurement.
{"formula": "Y4ZnC2S", "space_group": "P-6m2", "property": "magnetic ground state among collinear orders", "method": {"name": "r²SCAN", "program": "dft", "known_error": "On metals with no moment on V to Ni or in an f shell in our tests, it told rightly whether a magnet has a net moment or is an antiferromagnet in 4 of 7, gave moments to 7 of 18 that have no magnetic order, and made weak magnets' moments several times too large. Its competing phases and elements may have used any of our builds. Put on one zero, their energies agreed within 0.13 meV per atom in nine of ten, but about one magnetic run in fifty ended in another state."}, "notes": ["The moments are spins alone, and a site's is that within a sphere whose radius is about 0.4 of its atom's shortest bond.", "A label such as Y2 counts that element's sites, in the structure's order.", "r²SCAN can give a metal moments that are too large, or that the real one lacks, and can choose the wrong order."], "caution": "Some of these results are doubtful; see the notes after them.", "values": {"magnetic_order": "antiferromagnetic", "kind_of_order_is_decided_in_this_method": false, "net_moment_μB_per_formula_unit": 0.0, "site_moments_μB": {"Y2": [0.07, -0.07], "Zn": [0.21, -0.21]}, "list_of_orders": [{"order": "the ground state's order (spins opposed in none of the Zn–Zn pairs at 3.67 Å, none at 6.36 Å and all at 13.85 Å)", "energy_meV_per_magnetic_atom": -0.7}, {"order": "spins opposed in none of the Zn–Zn pairs at 3.67 Å, none at 6.36 Å and half at 13.85 Å", "energy_meV_per_magnetic_atom": -0.3}, {"order": "parallel spins", "energy_meV_per_magnetic_atom": 0}, {"order": "spins opposed in 2/3 of the Zn–Zn pairs at 3.67 Å, 1/3 at 6.36 Å and none at 13.85 Å", "energy_meV_per_magnetic_atom": 7.8}]}, "structure": {"cell": {"a": 3.674, "c": 13.855}, "sites": [["Y", "2g", 0, 0, 0.3637], ["Y", "2h", "1/3", "2/3", 0.1699], ["Zn", "1a", 0, 0, 0], ["C", "2i", "2/3", "1/3", 0.2662], ["S", "1d", "1/3", "2/3", 0.5]], "relaxed_in": "r²SCAN", "starting_structure": "a calculated one from the Open Quantum Materials Database"}, "ground_state": {"method": "r²SCAN", "program": "dft", "energy_above_hull_meV_per_atom": 79}, "notes_on_the_results": {"notes": ["By their coarse meshes of k-points, the list's energies can be several meV off.", "The magnetic order is undecided, since the lowest states are too close to rank with confidence. One of them has a net moment of 1.1 μB per formula unit, and the values are for another. Spins are parallel out to 13.25 Å, and opposed in all of the Zn–Zn pairs at 13.85 Å and in all at 14.33 Å. The spins form alternating (001) layers, 13.9 Å apart.", "This is the lowest state found from seven collinear starts. The list's distances and energies, per Zn, are from rougher runs with fewer k-points, on the structure relaxed from parallel spins. With the full k-points, and relaxed only where that promised a gain, this state lies 1.0 meV per Zn below parallel spins. Relaxing this order promised next to no gain, so its structure is the one to which the parallel start relaxed. The list leaves out further states, from +7.8 up."]}}